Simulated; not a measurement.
{"formula": "NH4RbSO4", "space_group": "Pnma", "property": "electric field gradients and quadrupole couplings", "method": {"name": "r²SCAN", "program": "dft", "known_error": "In our tests on 74 crystals, 83 quadrupole couplings of various elements lay typically 10% from the measured ones, and within 25% four times in five, though small ones can be far off."}, "notes": ["The gradients are for atoms at rest. Vzz is the tensor's principal value of largest size. A coupling is the size of eQVzz/h, for the isotope's tabulated quadrupole moment Q (Stone, IAEA, INDC(NDS)-0833, 2021). A site's number counts its element's sites in the structure's order.", "Our tests had no ²H, and no ¹⁴N in a molecule. Where water or a CH₃, NH₃ or NH₄ group turns, a measured coupling is an average, and can be far smaller.", "The remaining notes are on the crystal's structure and ground state.", "The gap in r²SCAN is typically 20 to 30% too narrow, by our tests."], "caution": "The crystal's structure or ground state is in some doubt; see the notes after the results.", "values": {"sites": {"Rb": {"Vzz_1e21_V_per_m2": -2.75, "asymmetry": 0.79, "isotope": "87Rb", "quadrupole_coupling_size_MHz": 8.88, "highest_NQR_line_MHz": 4.88}, "N": {"Vzz_1e21_V_per_m2": 0.72, "asymmetry": 0.68, "Vzz_axis": "towards a neighbouring H", "isotope": "14N", "quadrupole_coupling_size_MHz": 0.358, "highest_NQR_line_MHz": 0.33}, "H1": {"Vzz_1e21_V_per_m2": 2.56, "asymmetry": 0.01, "isotope": "2H", "quadrupole_coupling_size_MHz": 0.177, "highest_NQR_line_MHz": 0.133}, "H2": {"Vzz_1e21_V_per_m2": 3.28, "asymmetry": 0.02, "isotope": "2H", "quadrupole_coupling_size_MHz": 0.227, "highest_NQR_line_MHz": 0.171}, "H3": {"Vzz_1e21_V_per_m2": 2.81, "asymmetry": 0.04, "isotope": "2H", "quadrupole_coupling_size_MHz": 0.194, "highest_NQR_line_MHz": 0.148}, "S": {"Vzz_1e21_V_per_m2": -0.73, "asymmetry": 0.74, "isotope": "33S", "quadrupole_coupling_size_MHz": 1.22, "highest_NQR_line_MHz": 0.665}, "O1": {"Vzz_1e21_V_per_m2": 12.9, "asymmetry": 0.04, "isotope": "17O", "quadrupole_coupling_size_MHz": 8.0, "highest_NQR_line_MHz": 2.4}, "O2": {"Vzz_1e21_V_per_m2": 13.2, "asymmetry": 0.11, "isotope": "17O", "quadrupole_coupling_size_MHz": 8.18, "highest_NQR_line_MHz": 2.45}, "O3": {"Vzz_1e21_V_per_m2": 13.1, "asymmetry": 0.06, "isotope": "17O", "quadrupole_coupling_size_MHz": 8.1, "highest_NQR_line_MHz": 2.43}}}, "structure": {"cell": {"a": 7.637, "b": 6.092, "c": 10.605}, "sites": [["Rb", "4c", 0.1777, 0.25, 0.104], ["N", "4c", 0.4608, 0.25, 0.8009], ["H", "4c", 0.0801, 0.25, 0.6526], ["H", "4c", 0.4773, 0.25, 0.7056], ["H", "8d", 0.1122, 0.6149, 0.3266], ["S", "4c", 0.2336, 0.25, 0.4293], ["O", "4c", 0.0424, 0.25, 0.4117], ["O", "4c", 0.2783, 0.25, 0.5665], ["O", "8d", 0.1895, 0.5507, 0.8699]], "relaxed_in": "r²SCAN", "starting_structure": "a calculated one from the Alexandria database"}, "ground_state": {"method": "r²SCAN", "program": "dft", "energy_above_hull_meV_per_atom": 4, "magnetic_order": "none"}, "notes_on_the_results": {"notes": ["By Löwdin's projections, N's p orbital along the axis of Vzz holds 1.40 electrons, and the two across it 1.42 each on average. These counts move charge from anions to cations, so they compare only between sites with like neighbours, and to about 0.03 electron. In our tests an imbalance of under 0.2 electron followed the gradient poorly.", "The remaining notes are on the crystal's structure and ground state.", "The crystal's relaxation moved far from the starting structure."]}, "run_times": {"this_property": ["r²SCAN single point with electric field gradients (44 atoms, 90 k-points): 11 s on 16 vCPUs (Intel Xeon).", "r²SCAN single point (44 atoms, 90 k-points): 19 s on 16 vCPUs (Intel Xeon).", "Together these used 8.0 vCPU-minutes."]}}